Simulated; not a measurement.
{"formula": "GeVTe3", "space_group": "P-1", "property": "altermagnetism and spin splitting", "method": {"name": "r²SCAN+rVV10", "program": "dft", "known_error": "Its classing of a given order agreed with a second analysis for all 137 antiferromagnets in our tests, so it is as sure as the calculated order and structure."}, "notes": ["These values belong to the calculated collinear order, which may well not be the real one, and another order would have others.", "The values leave out spin–orbit coupling.", "The remaining notes are on the crystal's structure and ground state.", "r²SCAN+rVV10 can give a metal moments that are too large, or that the real one lacks, and can choose the wrong order."], "caution": "The crystal's structure or ground state is in some doubt; see the notes after the results.", "values": {"is_altermagnet": false, "largest_spin_moment_within_a_sphere_μB": 1.99}, "structure": {"cell": {"a": 6.874, "b": 6.901, "c": 7.894, "alpha": 116.16, "beta": 90.18, "gamma": 119.18}, "sites": [["Ge", "2i", 0.0592, 0.1176, 0.1755], ["V", "2i", 0.3403, 0.6597, 0.0033], ["Te", "2i", 0.0807, 0.5321, 0.2529], ["Te", "2i", 0.2745, 0.189, 0.7381], ["Te", "2i", 0.4509, 0.1668, 0.2498]], "relaxed_in": "r²SCAN+rVV10", "starting_structure": "a calculated one from the Alexandria database"}, "ground_state": {"method": "r²SCAN+rVV10", "program": "dft", "energy_above_hull_meV_per_atom": 44, "magnetic_order": "antiferromagnetic", "kind_of_order_is_decided_in_this_method": false}, "notes_on_the_results": {"notes": ["In the calculated order, spins are parallel out to 3.78 Å, and opposed in all of the V–V pairs at 4.07 Å and in none at 4.13 Å. The real crystal's pattern can be another.", "It isn't an altermagnet, since a translation takes one spin's atoms to the other's, which makes the two spins' bands the same at every k-point. None of the orders that were searched is one.", "The remaining notes are on the crystal's structure and ground state.", "The magnetic order is undecided, since the lowest states are too close to rank with confidence.", "The ground state's bands, in r²SCAN+rVV10, touch or overlap only slightly, and that functional can close a real gap.", "Spin–orbit coupling takes the ground state's density of states at the Fermi level from 0.09 to 0.23 per eV per atom."]}}